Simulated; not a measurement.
{"formula": "KNa2CuO2", "space_group": "I4mm", "property": "dielectric response", "method": {"name": "r²SCAN perturbation theory, at 0 K", "program": "dft", "known_error": "In our tests against measurements, in r²SCAN, electronic permittivities under 5, in transition metals' compounds, were typically 10% off (4 crystals), and static ones under 20 were 4% off (85, mostly measured at room temperature)."}, "notes": ["Our six compounds of Cu had electronic permittivities 15 to 38% too high.", "The indices and the reflectance, at normal incidence, hold well below the gap and above the vibrations, and the polarisability is by Clausius and Mossotti's relation. A single permittivity is a mean over directions, and the single index and the reflectance follow from the mean electronic permittivity. The principal indices are listed lowest first, and the birefringence is their spread.", "Tensors have x along a and y in the plane of a and b, and a Born tensor is that of the atom at its site's listed position, with a row for each direction of the field. An element's sites are numbered in the structure's order.", "The listed frequencies are harmonic, at Γ and transverse, with each degenerate set given once. Stability away from Γ wasn't calculated.", "The static permittivity is for a cell that keeps its shape, so it leaves out any part from a piezoelectric strain.", "The remaining notes are on the crystal's structure and ground state.", "A real form can lie above another if it is made at high pressure or temperature. DFT can also misrank two forms, as r²SCAN puts rutile above anatase, and hcp Co above bcc.", "r²SCAN binds monovalent Cu in oxides too weakly against divalent Cu and the metal, by about 0.1 eV for each Cu atom in our test against measurement. So it makes Cu₂O unstable against CuO and Cu, though the real one is stable.", "r²SCAN puts Cu's and Ag's filled d levels too high, so such a compound's gap is typically 0.8 to 1.5 eV too narrow, and can close."], "caution": "Some of these results are doubtful; see the notes after them.", "values": {"static_permittivity": 8.18, "electronic_permittivity": 3.15, "ionic_permittivity": 5.03, "refractive_index": 1.77, "principal_refractive_indices": [1.769, 1.769, 1.787], "birefringence": 0.018, "reflectance_below_the_gap": 0.078, "electronic_polarisability_Å3_per_formula_unit": 10.0, "static_permittivity_tensor": [[7.27, 0, 0], [0, 7.27, 0], [0, 0, 10.0]], "electronic_permittivity_tensor": [[3.13, 0, 0], [0, 3.13, 0], [0, 0, 3.19]], "born_charges_e": [{"site": "K", "mean": 1.09, "tensor": [[1.08, 0, 0], [0, 1.08, 0], [0, 0, 1.12]]}, {"site": "Na", "mean": 0.99, "tensor": [[0.93, 0, 0], [0, 1.02, 0], [0, 0, 1.02]]}, {"site": "Cu", "mean": 0.01, "tensor": [[-0.84, 0, 0], [0, -0.84, 0], [0, 0, 1.71]]}, {"site": "O1", "mean": -1.51, "tensor": [[-0.98, 0, 0], [0, -0.98, 0], [0, 0, -2.55]]}, {"site": "O2", "mean": -1.58, "tensor": [[-1.22, 0, 0], [0, -1.22, 0], [0, 0, -2.32]]}], "infrared_active_frequencies_cm-1": [95, 107, 152, 209, 218, 222, 387, 614, 627], "permittivity_that_each_adds": [0.76, 1.69, 1.43, 0.02, 0.32, 0.29, 0.23, 0.04, 0.26], "other_optical_frequencies_cm-1": [155], "highest_polar_longitudinal_frequency_cm-1": 712}, "structure": {"cell": {"a": 4.355, "c": 10.601}, "sites": [["K", "2a", 0, 0, 0], ["Na", "4b", 0, 0.5, 0.2035], ["Cu", "2a", 0, 0, 0.4288], ["O", "2a", 0, 0, 0.2606], ["O", "2a", 0, 0, 0.5978]], "relaxed_in": "r²SCAN", "starting_structure": "a calculated one from the Materials Project"}, "ground_state": {"method": "r²SCAN", "program": "dft", "energy_above_hull_meV_per_atom": 7, "magnetic_order": "none"}, "notes_on_the_results": {"notes": ["Of the 5.03 that the ions add to the mean permittivity, 1.69 comes from the vibration at 107 cm⁻¹ (kinetic energy 66% K, 23% Cu and 10% O), 1.43 from that at 152 cm⁻¹ (48% Cu, 35% Na and 11% K) and 0.76 from that at 95 cm⁻¹ (60% K, 25% Na and 15% O). The polar vibrations' mean frequency, weighted by what each adds and taken over inverse squares, is 128 cm⁻¹.", "The lowest optical vibration's kinetic energy is 60% K, 25% Na and 15% O, and the highest one's 73% O and 27% Cu.", "The stiffness against its softest strain is too small, or too uncertain, to tell whether the structure is mechanically stable.", "The remaining notes are on the crystal's structure and ground state.", "The crystal lies 7 meV per atom above another structure of this formula, one from Alexandria in space group Pnnm."]}, "run_times": {"this_property": ["r²SCAN DFPT Γ-point phonons, permittivity and Born charges with their ground state (6 atoms, 147 k-points, further k-points of its own for the field's response): 41 s on 4 vCPUs (Intel Xeon)."]}}